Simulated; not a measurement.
{"formula": "K2PdCl4F2", "space_group": "I4/mmm", "property": "electric field gradients and quadrupole couplings", "method": {"name": "r²SCAN", "program": "dft", "known_error": "In our tests on 74 crystals, 83 quadrupole couplings of various elements lay typically 10% from the measured ones, and within 25% four times in five, though small ones can be far off."}, "notes": ["The gradients are for atoms at rest. Vzz is the tensor's principal value of largest size. A coupling is the size of eQVzz/h, for the isotope's tabulated quadrupole moment Q (Stone, IAEA, INDC(NDS)-0833, 2021).", "The remaining notes are on the crystal's structure and ground state.", "In our tests on compounds of Rh, Ir, Pd, Pt or Au with oxygen or a halogen, the gap in r²SCAN was typically 30 to 50% narrower than HSE06's, which may itself be too wide."], "values": {"sites": {"K": {"Vzz_1e21_V_per_m2": -0.45, "asymmetry": 0.0, "isotope": "39K", "quadrupole_coupling_size_MHz": 0.656, "highest_NQR_line_MHz": 0.328}, "Pd": {"Vzz_1e21_V_per_m2": null}, "Cl": {"Vzz_1e21_V_per_m2": 25.5, "asymmetry": 0.03, "Vzz_axis": "at right angles to c (towards a neighbouring Pd)", "isotope": "35Cl", "quadrupole_coupling_size_MHz": 50.3, "highest_NQR_line_MHz": 25.2}, "F": {"Vzz_1e21_V_per_m2": 22.4, "asymmetry": 0.0}}}, "structure": {"cell": {"a": 6.748, "c": 9.105}, "sites": [["K", "4d", 0, 0.5, 0.25], ["Pd", "2a", 0, 0, 0], ["Cl", "8h", 0.2425, 0.2425, 0], ["F", "4e", 0, 0, 0.2127]], "relaxed_in": "r²SCAN", "starting_structure": "a calculated one from the Alexandria database"}, "ground_state": {"method": "r²SCAN", "program": "dft", "energy_above_hull_meV_per_atom": 38, "magnetic_order": "none"}, "notes_on_the_results": {"notes": ["In 10²¹ V/m², Vzz comes out as −0.59 (asymmetry 0.00) at Pd. That isn't given as a value, since it's what is left of large parts that cancel, on which our codes have disagreed.", "Among the atoms of Cl, Vzz lies along 2 different directions.", "By Löwdin's projections, Cl's p orbital along the axis of Vzz holds 1.52 electrons, and the two across it 1.96 each on average. These counts move charge from anions to cations, so they compare only between sites with like neighbours, and to about 0.03 electron. In our tests such counts followed large changes of a gradient, but not always those of about 10%."]}, "run_times": {"this_property": ["r²SCAN single point with electric field gradients (9 atoms, 192 k-points): 10 s on 4 vCPUs (Intel Xeon).", "r²SCAN single point (9 atoms, 192 k-points): 12 s on 4 vCPUs (Intel Xeon).", "Together these used 88 vCPU-seconds."]}}